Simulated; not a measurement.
{"step": "AlH2F* → AlHF* + H*", "face": "Ru(0001)", "about": "Part of a network of reactions for the thermal atomic layer deposition of Ru on itself. The slab was cut from the crystal at rev-vdW-DF2's lattice (a = 2.711, c = 4.276 Å), and is 6.4 Å thick, with its lowest 50% of atoms held. In rev-vdW-DF2's tests of this slab with Cl, CO and an adatom, a finer k-mesh than the energies' moved an energy of adsorption by up to 0.01 eV (0.5%), a wider cell (where the site was the same) by 0.01 eV (0.6%), and more held layers by 0.07 eV (3.3%), where the percentages are of those energies' mean size.", "method": "Plane-wave PAW DFT in our DFT code. rev-vdW-DF2 made the structures and vibrations, from starts that learned potentials proposed, and r²SCAN+rVV10, optB88-vdW and RPBE are single points on those structures. optB88-vdW is close kin to rev-vdW-DF2, so their agreement shows little, and RPBE has no dispersion, so it binds large fragments too weakly. A star marks what is adsorbed. Each fragment is alone in its cell on a clean face, where a film that grows is crowded and rough. Energies are electronic, with no zero-point energy unless they say so. The slab is Ru64, with its lowest 32 atoms held, in a cell of 1.02 nm² by 22.5 Å, with a dipole correction. Its k-mesh is 2×2 shifted for structures and 3×3 shifted for energies, which are extrapolated from a Gaussian smearing of 0.2 eV. Each energy had a search for lower electronic states. rev-vdW-DF2's also tested for a magnet, and the other methods have spin only where it found one. Wavenumbers are with the slab held still, so by the reduced mass the stretch of a bond to one of its atoms is too low, by up to about half where that atom is much the lighter. Reactants and products are each at their lowest found, and apart, from runs that aren't among those timed here. Free molecules and solids were relaxed in rev-vdW-DF2 too, in cells and meshes of their own, and each method has one cutoff for them and the slab. Atoms count as bonded within 1.22 times the sum of their covalent radii plus 0.1 Å, and hollows of different stacking aren't told apart.", "search": "The learned potential PET-MAD began 18 scans and 40 guesses with the bonds half made, and refined the lowest, which it also tried at 24 other places. Another learned potential climbed from 32 copies of the lowest tops. DFT tried 2 of the lowest paths, and a lower one may exist. Moves between sites and conformers are taken to be faster than the step. One calculator jumped between all these structures, which is the likely cause of any warning on its trajectory's energy.", "known_errors": ["Against 15 barriers of small molecules on Ru, Rh, Ir and NiAl, derived from measurements (three are those of functionals that match molecular beams, one of them RPBE), the mean absolute error was 0.41 eV (46% of the mean size) in rev-vdW-DF2, 0.50 (55%) in r²SCAN+rVV10, 0.35 (39%) in optB88-vdW and 0.16 (18%) in RPBE. On average rev-vdW-DF2 put the 7 from the gas 0.56 eV (77%) too low, the 5 splittings on the surface 0.29 eV (31%) too low and the 3 recombinations 0.28 eV (22%) too high. In rev-vdW-DF2, 29 differences between them of over 0.2 eV (0.87 on average) were 58% off, and 86% had the right sign. So rev-vdW-DF2 missed our pass mark (0.2 eV and 25%, with differences under 50% off and 85% right in sign). RPBE met it. Trends between faces are barely tested. No measured case had a halogen, a precursor or a large ligand, or was on Mo or a silicide.", "In all 26 whole reactions that were checked against tabulated enthalpies (of metal halides, carbonyls and RuO₄), all four methods put the way from the gaseous precursor to the film too far uphill, by a mean 1.6 to 1.9 eV a molecule (47% to 57% of the mean size). Their spread doesn't show this error, and how it's shared among the steps is unknown.", "A random 162 steps were searched again on PET-MAD alone, about three times as hard and from another seed. In rev-vdW-DF2 its top was over 0.1 eV lower (about 14% of a typical barrier) in 24, and that much higher in 11. Only 10 of the lower ones were converged saddles that lead to the products, and those were at most 0.5 eV lower.", "As a test of the program alone, VASP made r²SCAN+rVV10 single points on the same structures for 1099 steps of smaller fragments without spin. Its barriers differed from our DFT code's by a mean 0.004 eV (0.6% of their mean size), and by at most 0.03."], "outcome": "The top is a saddle that was converged on DFT's forces, with a negative curvature along its mode. DFT relaxations from its two sides gave the structures before and after it. Those could stop at 0.05 eV/Å, so either may be a shelf and no true minimum.", "top_above_the_reactants_eV": {"rev-vdW-DF2": 0.06, "r²SCAN+rVV10": 0.08, "optB88-vdW": 0.08, "RPBE": 0.07, "range": "0.02 eV, of values near zero (0.02 eV without RPBE)"}, "top_above_the_free_molecule_eV": {"rev-vdW-DF2": -3.45, "r²SCAN+rVV10": -3.94, "optB88-vdW": -3.28, "RPBE": -2.86, "range": "1.08 eV, 32% of their mean size (0.66 eV without RPBE)", "signs": "agree"}, "reaction_energy_eV": {"rev-vdW-DF2": -0.05, "r²SCAN+rVV10": -0.02, "optB88-vdW": -0.02, "RPBE": -0.03, "range": "0.03 eV, of values near zero (0.03 eV without RPBE)", "signs": "too near zero to tell"}, "rates": {"about": "By transition-state theory, at kT/h over the highest in free energy of the top and the two sides, with no tunnelling, diffusion or count of equivalent paths. Where two fragments meet, a constant is per site, and is to be multiplied by both coverages. The adsorbate's atoms vibrate harmonically on a rigid slab, with imaginary modes and those under 50 cm⁻¹ raised to that, which understates the entropy of what is loosely bound.", "°C": [200, 300, 400], "forward": "In every method its free energy only falls, so it's at the theory's ceiling of kT/h, about 1e13 per s.", "backward": {"rev-vdW-DF2_zero_point_change_to_the_top_eV": -0.04, "rev-vdW-DF2_prefactor_over_the_top_at_300_°C_per_s": "1.6e+13", "log10_rate_constant_per_s": {"rev-vdW-DF2": [12.1, 12.4, 12.5], "r²SCAN+rVV10": [12.5, 12.7, 12.8], "optB88-vdW": [12.5, 12.6, 12.8], "RPBE": [12.4, 12.6, 12.7], "range": [0.4, 0.3, 0.3], "range_without_RPBE": [0.4, 0.3, 0.3]}}, "from_the_gas": {"about": "Of an ideal gas that is trapped at every collision, and then either leaves or takes this step, on 15 sites a nm².", "collisions_per_site_and_s_at_10_Pa": [12000.0, 11000.0, 9800.0], "log10_chance_per_collision": {"rev-vdW-DF2": [0.0, 0.0, 0.0], "r²SCAN+rVV10": [0.0, 0.0, 0.0], "optB88-vdW": [0.0, 0.0, 0.0], "RPBE": [0.0, 0.0, 0.0], "range": [0.0, 0.0, 0.0], "range_without_RPBE": [0.0, 0.0, 0.0]}}}, "in_rev-vdW-DF2": {"apart": {"AlH2F*": "Al to 3 Ru; H to 1 Ru (×2)", "AlHF*": "Al to 3 Ru; H to 1 Ru", "H*": "H to 3 Ru"}, "along_the_path": {"before": {"eV_against_the_top_on_the_structures_mesh": -0.07, "parting_Al1–H4_Å": 1.93, "bonded": "Al to 3 Ru; H to 1 Ru (×2)"}, "top": {"eV_against_the_top_on_the_structures_mesh": 0.0, "parting_Al1–H4_Å": 2.48, "bonded": "Al to 3 Ru; H to 1 Ru (×2)"}, "after": {"eV_against_the_top_on_the_structures_mesh": -0.12, "parting_Al1–H4_Å": 3.27, "bonded": "Al to 3 Ru; H to 1 Ru; H to 3 Ru"}}, "at_the_top": {"bonds_to_the_slab_Å": {"Al1–Ru(s)": [2.49, 2.51, 2.58], "H3–Ru(s)": [1.68], "H4–Ru(s)": [1.68]}, "own_bonds_Å": {"Al1–F2": 1.66, "Al1–H3": 1.94}, "bader_charge_e": 0.59, "bader_charges_e": {"Al1": 2.03, "F2": -0.87, "H3": -0.36, "H4": -0.2}, "work_function_eV": {"clean": 5.3, "with_it": 5.71}, "d_band_centre_of_the_bonded_atoms_when_clean_eV": -1.46, "largest_move_of_a_slab_atom_Å": 0.09, "wavenumbers_cm-1": "415i 77 90 154 182 199 247 354 703 831 1705 1716", "structure_Å": "Al1 0.00 0.00 1.97; F2 -0.09 0.04 3.62; H3 1.68 -0.93 1.70; H4 0.32 2.40 1.47; Ru(s) 1.37 -0.86 0.05; Ru(s) -0.04 1.59 0.05; Ru(s) -1.45 -0.87 0.02"}}, "notes": ["No barrier was sought between the gas and its adsorbed state."], "run_times": ["a search for a fragment's poses with the learned potential PET-MAD (68 atoms): 283 s on 16 vCPUs (Intel Xeon).", "a search for a step's saddles with the learned potential PET-MAD (68 atoms): 482 s on 16 vCPUs (AMD EPYC).", "rev-vdW-DF2 search for a saddle and its ends in our DFT code, with the learned potential PET-MAD choosing the steps (68 atoms): 886 s on 16 vCPUs (Intel Xeon).", "rev-vdW-DF2 relaxation of a slab in our DFT code (64 atoms): 29 s on 16 vCPUs (AMD EPYC).", "rev-vdW-DF2 single point on a slab in our DFT code, with a search for lower electronic states, 3 runs (64 to 68 atoms): 16 to 836 s each on 16 vCPUs (AMD EPYC, Intel Xeon).", "r²SCAN+rVV10 single point on a slab in our DFT code, with a search for lower electronic states, 2 runs (64 to 68 atoms): 130 to 145 s each on 16 vCPUs (AMD EPYC).", "optB88-vdW single point on a slab in our DFT code, with a search for lower electronic states, 2 runs (64 to 68 atoms): 32 to 46 s each on 16 vCPUs (AMD EPYC).", "RPBE single point on a slab in our DFT code, with a search for lower electronic states, 2 runs (64 to 68 atoms): 24 to 48 s each on 16 vCPUs (AMD EPYC).", "searches for saddles and their ends with a learned potential, and not DFT (68 atoms): 13 s on one shared H100.", "rev-vdW-DF2 force constants of an adsorbate by finite differences in our DFT code (68 atoms): 256 s on 16 vCPUs (AMD EPYC)."]}